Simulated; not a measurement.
{"formula": "MgCoSi", "space_group": "P4/nmm", "property": "orbital make-up of the electronic states", "method": {"name": "r²SCAN, with Löwdin's projections of the states", "program": "our DFT code", "known_error": "In our tests on 61 crystals, our DFT code and VASP agreed within 0.05 eV on a centre and 1 point on a share nine times in ten, but another choice of orbitals often changes a share by 10 to 60% of itself, and typically moves a centre by 0.1 eV, or by 0.3 for an early metal's d and 0.7 for a metal's p."}, "notes": ["Our DFT code projects the states on free atoms' orbitals, made orthogonal by Löwdin's method, and our own script averages over energy, so counts and shares are approximate.", "A shell's centre is the mean energy of the middle 80% of its filled states, over all its element's atoms, and its marks are the means around their 10% and 90% points. Its count includes its share of the bonds, so a formally empty shell has one too.", "Energies are from the Fermi level, and states are counted down to −12 eV, or −17 for Si 3p. A shell may have gaps between its marks, so its centre is a mean and needn't be a level. Weight in a distant band can pull a mark far out, and the centre too.", "Densities of states are of both spins, and are converged to about 5%, except beside narrow peaks and in dips. Those at the Fermi level are averaged over about 0.1 eV, so beside a steep edge they take in its tail.", "The rest of the states lies in shells that aren't named, such as most elements' outer s, or in no orbital, as between the atoms. Most metals' empty p shells aren't projected on, so their neighbours' counts and shares take in part of that weight.", "The remaining notes are on the crystal's structure and ground state.", "r²SCAN puts the magnetic metals Cr, Fe and Co too low in energy beside many of their compounds, so one that has been made can seem unstable, most of all where that element is among its competing phases."], "values": {"filled_shells": {"Co 3d": {"electrons_per_atom": 8.1, "centre_eV": -2.25, "lower_mark_eV": -4.2, "upper_mark_eV": -1.1}, "Si 3p": {"electrons_per_atom": 3.6, "centre_eV": -3.75, "lower_mark_eV": -5.9, "upper_mark_eV": -1.2}}, "states_at_the_fermi_level_per_eV_per_atom": 0.39, "mean_states_per_eV_per_atom_in_ranges_from_the_fermi_level": {"−1.5 to 0 eV": 0.65, "−0.3 to 0 eV": 0.4, "0 to 0.3 eV": 0.57, "0 to 1.5 eV": 0.48}, "shares_at_the_fermi_level_percent": {"Co 3d": 46, "Si 3p": 30, "the rest": 24}, "states_at_the_fermi_level_per_eV_per_atom_of_its_element": {"Co 3d": 0.54, "Si 3p": 0.35}}, "structure": {"origin_choice": 2, "cell": {"a": 3.785, "c": 6.055}, "sites": [["Mg", "2c", 0.25, 0.25, 0.3285], ["Co", "2a", 0.75, 0.25, 0], ["Si", "2c", 0.25, 0.25, 0.7914]], "relaxed_in": "r²SCAN", "starting_structure": "a calculated one from the Alexandria database"}, "ground_state": {"method": "r²SCAN", "program": "our DFT code", "energy_above_hull_meV_per_atom": 1, "magnetic_order": "none"}, "notes_on_the_results": {"notes": ["Within 1.5 eV of the Fermi level the density of states, per eV and atom and averaged over about 0.1 eV, is highest (1.93) at the lower end of that range. Within 1.5 eV of the Fermi level it is lowest (0.26) at the upper end of that range."]}, "run_times": {"this_property": ["Our DFT code, r²SCAN single point with density of states (6 atoms, 486 k-points, 3,179-point k-mesh for the density of states): 22 s on 4 vCPUs (AMD EPYC)."]}}